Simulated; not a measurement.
{"series": "Capture at the levels of C_Ge–N_Ge in germanium", "what_changes": "the charge", "about": "These values are gathered from the members' own records, and the series may have further members that aren't given here. A pair of members is compared in the methods that have both. The methods disagree on it if two put it in opposite orders, each by more than any stated margin, and it's otherwise too close to tell if one is within that margin. Signs are counted likewise. A percentage is null where the mean size is within the margin. Agreement between methods doesn't show that they're right.", "quantities": [{"quantity": "the level above the valence band, in eV", "methods_and_checks": ["DFT, in supercells of 120 to 224 sites, with the screened hybrid HSE06, r²SCAN with 1/ε∞ of exact exchange (DD-r²SCAN), the middle-range hybrid HISS and plain r²SCAN. Each has its own band edges and its own curves, along the line between the two charges' minima. A small v is a vacancy. HSE06's levels passed their lab check, missing 55 measured ones, mostly in Si, Ge and GaN, by 0.13 eV on average (10% of the gap), while HISS's and r²SCAN's failed it. HSE06's differences within a host missed by 0.14 eV, nearly their own mean size, its only three in oxides were about 0.4 eV too shallow, and no gate oxide or silicon nitride was checked."], "members": [{"member": "(0/-1)", "HSE06": 0.35, "DD-r²SCAN": 0.34, "HISS": 0.59, "r²SCAN": 0.19}, {"member": "(-2/-3)", "note": "-2 is never the stable charge. Its own record has further notes. In C_Ge–N_Ge(-2), N has left its site. In C_Ge–N_Ge(-3), N has left its site. It's outside the gap in r²SCAN.", "HSE06": 0.62, "DD-r²SCAN": 0.6, "HISS": 0.83, "r²SCAN": 0.48}], "agreement": {"margin": 0.03, "all methods": {"on_each_member's_sign": {"disagree": 0}, "on_each_pair's_order": {"disagree": 0}}, "DD-r²SCAN against HSE06": {"on_each_member's_sign": {"disagree": 0}, "on_each_pair's_order": {"disagree": 0}, "mean_difference": -0.015, "mean_absolute_difference_as_percent_of_the_mean_size": 3.1, "mean_absolute_difference_in_changes_between_members_as_percent_of_their_mean_size": 3.7}, "HISS against HSE06": {"on_each_member's_sign": {"disagree": 0}, "on_each_pair's_order": {"disagree": 0}, "mean_difference": 0.225, "mean_absolute_difference_as_percent_of_the_mean_size": 46.4, "mean_absolute_difference_in_changes_between_members_as_percent_of_their_mean_size": 11.1}, "r²SCAN against HSE06": {"on_each_member's_sign": {"disagree": 0}, "on_each_pair's_order": {"disagree": 0}, "mean_difference": -0.15, "mean_absolute_difference_as_percent_of_the_mean_size": 30.9, "mean_absolute_difference_in_changes_between_members_as_percent_of_their_mean_size": 7.4}}}, {"quantity": "the mean of the two charges' relaxation energies, in eV", "methods_and_checks": ["DFT, in supercells of 120 to 224 sites, with the screened hybrid HSE06, r²SCAN with 1/ε∞ of exact exchange (DD-r²SCAN), the middle-range hybrid HISS and plain r²SCAN. Each has its own band edges and its own curves, along the line between the two charges' minima. A small v is a vacancy. These missed their lab check: 20 in HSE06, mostly in GaN, were too large by 0.17 eV on average (53% of their mean), as an offset and not a factor, though changes within a host were good to 28%."], "members": [{"member": "(0/-1)"}, {"member": "(-2/-3)", "note": "-2 is never the stable charge. Its own record has further notes. In C_Ge–N_Ge(-2), N has left its site. In C_Ge–N_Ge(-3), N has left its site."}]}, {"quantity": "the classical barrier to capturing an electron, in eV, where the level is in the gap and the curves give one under 2.5", "methods_and_checks": ["DFT, in supercells of 120 to 224 sites, with the screened hybrid HSE06, r²SCAN with 1/ε∞ of exact exchange (DD-r²SCAN), the middle-range hybrid HISS and plain r²SCAN. Each has its own band edges and its own curves, along the line between the two charges' minima. A small v is a vacancy. These missed their lab check: half of 16 in HSE06 were 0.12 to 2.3 eV where the measured activation energy is under 0.09, so a high one doesn't show that the real capture is slow."], "members": [{"member": "(0/-1)"}, {"member": "(-2/-3)", "note": "-2 is never the stable charge. Its own record has further notes. In C_Ge–N_Ge(-2), N has left its site. In C_Ge–N_Ge(-3), N has left its site.", "HSE06": 0.01, "DD-r²SCAN": 0.0, "HISS": 0.01}]}, {"quantity": "the classical barrier to capturing a hole, in eV, where the level is in the gap and the curves give one under 2.5", "methods_and_checks": ["DFT, in supercells of 120 to 224 sites, with the screened hybrid HSE06, r²SCAN with 1/ε∞ of exact exchange (DD-r²SCAN), the middle-range hybrid HISS and plain r²SCAN. Each has its own band edges and its own curves, along the line between the two charges' minima. A small v is a vacancy. These missed their lab check: half of 16 in HSE06 were 0.12 to 2.3 eV where the measured activation energy is under 0.09, so a high one doesn't show that the real capture is slow."], "members": [{"member": "(0/-1)", "note": "HSE06's, DD-r²SCAN's, HISS's and r²SCAN's rest on an extended curve.", "r²SCAN": 0.04}, {"member": "(-2/-3)", "note": "-2 is never the stable charge. Its own record has further notes. In C_Ge–N_Ge(-2), N has left its site. In C_Ge–N_Ge(-3), N has left its site. HSE06's is not found, as the level stops moving. HISS's rests on an extended curve."}]}]}